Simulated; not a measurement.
{"formula": "C12H8O3", "space_group": "P-1", "property": "spin–orbit splittings at the band edges", "method": {"name": "r²SCAN with spin–orbit coupling", "program": "dft", "known_error": "In our tests on 11 semiconductors with no atom heavier than tellurium, r²SCAN's split-off energies were typically 5% under the measured ones (in Carrier and Wei, arXiv:cond-mat/0403409), while its gaps are usually too narrow, and its spin splittings have had only one test against measurement (Sakano et al., arXiv:1205.3005)."}, "notes": ["The bands, and so the gap, were made self-consistent with spin–orbit coupling, with no atom moved.", "The crystal has an inversion, which with time reversal keeps every level twofold, so no band's spins are split.", "Coordinates of k are in the reciprocal axes of the conventional cell.", "The remaining notes are on the crystal's structure and ground state.", "In a crystal of molecules, the gap in r²SCAN+rVV10 was typically 35 to 45% narrower than by G₀W₀ in our tests."], "structure": {"cell": {"a": 7.087, "b": 7.212, "c": 9.154, "alpha": 70.27, "beta": 81.67, "gamma": 75.22}, "sites": [["C", "2i", 0.0177, 0.1769, 0.0711], ["C", "2i", 0.0401, 0.5321, 0.6886], ["C", "2i", 0.0499, 0.9455, 0.7842], ["C", "2i", 0.0709, 0.3899, 0.8329], ["C", "2i", 0.0794, 0.6823, 0.0631], ["C", "2i", 0.1532, 0.3945, 0.3519], ["C", "2i", 0.2146, 0.1757, 0.0395], ["C", "2i", 0.2722, 0.6071, 0.1056], ["C", "2i", 0.2888, 0.9446, 0.2844], ["C", "2i", 0.3066, 0.4629, 0.2503], ["C", "2i", 0.3565, 0.0594, 0.1456], ["C", "2i", 0.4113, 0.8155, 0.4147], ["H", "2i", 0.159, 0.5858, 0.6112], ["H", "2i", 0.1832, 0.2801, 0.4637], ["H", "2i", 0.3566, 0.859, 0.5193], ["H", "2i", 0.3918, 0.6572, 0.027], ["H", "2i", 0.405, 0.6576, 0.4397], ["H", "2i", 0.4561, 0.3989, 0.2832], ["H", "2i", 0.4381, 0.1691, 0.6162], ["H", "2i", 0.5098, 0.0618, 0.1259], ["O", "2i", 0.097, 0.9404, 0.3178], ["O", "2i", 0.2166, 0.9629, 0.7387], ["O", "2i", 0.2508, 0.3025, 0.8961]], "relaxed_in": "r²SCAN+rVV10", "starting_structure": "a measured one from the Crystallography Open Database"}, "values": {"r²SCAN_gap_without_the_coupling_eV": 2.84, "r²SCAN_gap_with_the_coupling_eV": 2.84, "valence_top_at": "zone-boundary point k = (0, 0.5, 0.5)", "conduction_bottom_at": "zone-boundary point k = (0.5, 0.5, 0.5)", "valence_spin_splitting_meV": 0, "valence_spin_splitting_coefficient_α_eV_Å": 0, "conduction_spin_splitting_meV": 0, "conduction_spin_splitting_coefficient_α_eV_Å": 0}, "ground_state": {"method": "r²SCAN+rVV10", "program": "dft", "energy_above_hull_meV_per_atom": 227, "magnetic_order": "none"}, "notes_on_the_results": {"notes": ["Without the coupling, neither edge is a threefold level that lies clear of the other bands, so no split-off energy is given."]}, "run_times": {"this_property": ["r²SCAN single point, 2 runs (46 atoms): 6 s (24 k-points) and 16 s (100 k-points) on 16 vCPUs (AMD EPYC).", "r²SCAN single point with band energies, 2 runs (46 atoms, 24 k-points): 8 s (bands at 30 k-points) and 21 s (bands at 106 k-points) on 16 vCPUs (AMD EPYC).", "r²SCAN+SOC single point with band energies (46 atoms, 24 k-points, with a search for the band edges over many further k-points): 20 s on 16 vCPUs (AMD EPYC).", "Together these used 19 vCPU-minutes."]}}